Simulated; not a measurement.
{"formula": "NaEuGeO4", "space_group": "Pnma", "property": "band gap and magnetic moments under pressure", "method": {"name": "r²SCAN, from cells of slightly less and more volume with the shape and atoms relaxed, at 0 K", "program": "dft", "known_error": "In our tests of r²SCAN on nine mostly stiff crystals without moments, the gap's dE/d ln V was on average 1.0 eV from the measured one and its dE/dP 7 meV per GPa, though a soft crystal's error per GPa can be many times that, and those tests say nothing of a magnet's slopes."}, "notes": ["The remaining notes are on the crystal's structure and ground state.", "r²SCAN puts Eu's filled 4f levels too high, which narrows the gap of a compound of divalent Eu or closes it, and its volume can be 5% too small. It also binds trivalent Eu too weakly, by about 0.6 eV for each Eu atom beyond its usual error, in our test against measurement.", "Beside the open 4f shell of trivalent Ce, Eu or Yb, the gap in r²SCAN usually opens at the 4f levels, and was 4 to 8 times too narrow in our tests on five oxides.", "r²SCAN can choose the wrong magnetic order, or give one to a crystal that really has none."], "caution": "Some of these results are doubtful; see the notes after them.", "values": {"gap_slope_with_pressure_meV_per_GPa": 11.2, "gap_slope_with_log_volume_eV": -0.99, "least_direct_gap_slope_with_log_volume_eV": -0.91, "log_moment_slope_with_log_volume": 0.09, "hydrostatic_bulk_modulus_GPa": 88.6}, "structure": {"cell": {"a": 11.533, "b": 6.612, "c": 5.262}, "sites": [["Na", "4a", 0, 0, 0], ["Eu", "4c", 0.2222, 0.25, 0.4916], ["Ge", "4c", 0.4064, 0.25, 0.9383], ["O", "4c", 0.0475, 0.25, 0.6837], ["O", "4c", 0.3953, 0.25, 0.2671], ["O", "8d", 0.1677, 0.5454, 0.2889]], "relaxed_in": "r²SCAN", "starting_structure": "a calculated one from the Materials Project"}, "ground_state": {"method": "r²SCAN", "program": "dft", "energy_above_hull_meV_per_atom": 0, "band_gap_eV": 0.5, "magnetic_order": "ferromagnetic"}, "notes_on_the_results": {"notes": ["With 2% less and more volume (steps of 0.02 in ln V), and the shape and atoms relaxed, in the same magnetic order, the pressure changes by +1.85 and −1.69 GPa, which is a bulk modulus of 88.6 GPa. Each 1% of volume changes a by 0.31%, b by 0.34% and c by 0.36%.", "The r²SCAN gap changes by +18 meV when squeezed and by −22 meV when stretched, so dE/d ln V is −0.99 eV and dE/dP is 11.2 meV per GPa.", "The least direct gap changes by +16 meV when squeezed and by −20 meV when stretched, so its dE/d ln V is −0.91 eV and its dE/dP is 10.3 meV per GPa.", "The integral of the spin density's size, which is 0.90 μB per atom, changes by −0.16% when squeezed and by +0.18% when stretched, so d ln m/d ln V is 0.09. The net moment doesn't change.", "A slope of under 1 eV in the volume is within the method's error, so even its sign is unsure.", "The remaining notes are on the crystal's structure and ground state.", "Its Eu has a moment of about 6 μB, which marks it as trivalent, or nearly so. The real trivalent ion has no moment in its ground state, since its orbital moment, which is left out here, cancels its spin. r²SCAN also puts its one empty majority-spin 4f level at or just above the Fermi level, which closes any real gap or makes it far too narrow."]}, "run_times": {"this_property": ["r²SCAN relaxation in a fixed cell, 6 runs (28 atoms, 108 k-points, spin-polarised): from 37 s (2 steps) to 1.8 min (5 steps) on 16 vCPUs (AMD EPYC), summing to 7.1 min.", "r²SCAN single point with band energies, 3 runs (28 atoms, 108 k-points, bands at 31 k-points, spin-polarised): 19 to 29 s each on 16 vCPUs (AMD EPYC), summing to 76 s.", "Together these used 2.2 vCPU-hours."]}}